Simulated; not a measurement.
{"formula": "Na3Li(NO3)4", "space_group": "R32", "property": "relaxed structure and formation energy", "method": {"name": "r²SCAN", "program": "dft", "known_error": "On oxides and halides in our tests, it missed measured formation enthalpies by 0.07 eV per atom and volumes by 1% on average. Its competing phases and elements may have used any of our builds. Put on one zero, their energies agreed within 0.13 meV per atom in nine of ten, but about one magnetic run in fifty ended in another state."}, "notes": ["A learned potential took the relaxation's first steps, and DFT finished it. No distortion of lower symmetry was looked for, except any that an order of spins or orbitals brings, so the crystal may be unstable against one.", "The hull is built from a list of measured and predicted phases of these elements, in the same method. Most of those were relaxed by a learned potential and then loosely by DFT, which in a few left the potential's cell as it was.", "A label such as N1 counts that element's sites, in the structure's order.", "The formation energy is relative to bcc Na, bcc Li, N₂ molecules and O₂ molecules.", "Our list of phases has no other structure of this formula, so none was compared.", "The gap in r²SCAN is typically 20 to 30% too narrow, by our tests."], "values": {"formation_energy_eV_per_atom": -0.972, "energy_above_hull_meV_per_atom": 36, "cohesive_energy_eV_per_atom": 3.87, "band_gap_eV": 3.53, "gap_is_direct": false, "least_direct_gap_eV": 3.57, "density_g_per_cm3": 2.21, "volume_Å3_per_atom": 12.19, "magnetic_order": "none", "dimensions_of_bonding": 3, "is_polar": false, "nearest_neighbours_Å": {"N–O": 1.24, "Na–O": 2.35, "Li–O": 2.39}, "neighbours": {"Na": "6 O (4 at 2.35 and 2 at 2.37 Å)", "Li": "6 O at 2.39 Å [distorted LiO₆ trigonal prism]", "N1 and N2": "3 O at 1.24 to 1.26 Å", "O1 and O2": "1 N at 1.24 to 1.25 Å and 2 Na at 2.35 to 2.37 Å", "O3": "1 N at 1.26 Å, 1 Na at 2.35 Å and 1 Li at 2.39 Å"}, "shortest_distances_of_other_pairs_Å": {"Na–Na": 3.89}, "lowest_mixture_of_other_formulas": [{"formula": "NaNO3", "space_group": "R-3c", "share_of_atoms": 0.75, "formation_energy_eV_per_atom": -1.001, "structure_is_from": "the Materials Project"}, {"formula": "LiNO3", "space_group": "R-3c", "share_of_atoms": 0.25, "formation_energy_eV_per_atom": -1.028, "structure_is_from": "the Materials Project"}], "energy_above_that_mixture_meV_per_atom": 36}, "structure": {"cell": {"a": 10.077, "c": 8.317}, "sites": [["Na", "9d", 0.5102, 0, 0], ["Li", "3a", 0, 0, 0], ["N", "3b", 0, 0, 0.5], ["N", "9e", 0.4879, 0, 0.5], ["O", "9e", 0.6112, 0, 0.5], ["O", "9e", 0.8761, 0, 0.5], ["O", "18f", 0.0301, 0.2085, 0.836]], "relaxed_in": "r²SCAN", "before_relaxation": {"source": "a calculated one from the Alexandria database", "space_group": "R32", "cell": {"a": 10.241, "c": 8.539}, "sites": [["Na", "9d", 0.5091, 0, 0], ["Li", "3a", 0, 0, 0], ["N", "3b", 0, 0, 0.5], ["N", "9e", 0.4887, 0, 0.5], ["O", "9e", 0.6116, 0, 0.5], ["O", "9e", 0.8765, 0, 0.5], ["O", "18f", 0.0313, 0.209, 0.8375]]}}, "notes_on_the_results": {"notes": ["Through its 6 O, Na shares edges with 2 Na, and corners with 2 Li and 6 N. Through its 6 O, Li shares corners with 6 Na and 6 N. Through its 3 O, N1 shares corners with 6 Na. Through its 3 O, N2 shares corners with 4 Na and 2 Li.", "No moments survive from a start with parallel spins.", "The band gap is indirect, from a point near k = (0.4, 0.36, 0.03) to the zone-boundary point k = (0, 1, 0.5). The least direct gap lies at the zone-boundary point k = (0, 1, 0.5). Here k is in the reciprocal axes of the conventional cell."]}, "run_times": {"relaxation_and_ground_state": ["The learned potential PET-MAD, first guess at the structure, which DFT may not use (20 atoms): 17 s on 4 vCPUs (AMD EPYC).", "r²SCAN single point (20 atoms, 54 k-points, spin-polarised): 32 s on 4 vCPUs (Intel Xeon).", "r²SCAN relaxation (20 atoms, 54 k-points, 8 steps): 40 s on 4 vCPUs (Intel Xeon).", "r²SCAN relaxation (20 atoms, 160 k-points, 2 steps): 13 s on 16 vCPUs (Intel Xeon).", "r²SCAN single point with band energies (20 atoms, 54 k-points, bands at 45 k-points): 7 s on 16 vCPUs (Intel Xeon).", "r²SCAN single point with band energies, 2 runs (20 atoms, 54 k-points): 16 s (bands at 22 k-points) and 25 s (bands at 26 k-points) on 4 vCPUs (Intel Xeon).", "Together these used 14 vCPU-minutes."]}}